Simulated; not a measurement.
{"material": "amorphous Si₅₁Al₄₉ oxynitride with 47% N", "family": "silicate glasses and oxynitrides", "design": {"base": "Al", "second": "Si", "second_percent": 51, "third": null, "third_percent": 0, "fourth": null, "fourth_percent": 0, "nitrogen": 47}, "nominal_atomic_percent": {"Al": 20.24, "N": 27.59, "O": 31.11, "Si": 21.07}, "method": "One cell of this glass, which learned potentials quenched from the melt and DFT then relaxed. One cell's values scatter about the glass's. Springs kept the hot anions from pairing. So fast a quench leaves more disorder than a real glass has, and the composition may really crystallise or unmix. VASP then calculated the cells in r²SCAN+rVV10 at one k-point, without spin. A cell counts as relaxed if no force is over 0.15 eV/Å. A learned potential proposes how the ions follow a strain or a field, and directions in which it slides are pinned. That can leave one cell's modulus a fifth too high. The moduli are Voigt's averages, an upper bound. Neighbours are counted within 1.32 times the cation's usual distance to its three nearest anions, and their means are over the cations. The mean bond length averages each kind of bond's median. The formation energy is from the elements' crystals and molecules, whose runs had their own cutoff and k-meshes, with no correction. The electrons' responses are plain r²SCAN's. The spectrum is of independent electrons on a finer mesh, with the empty bands raised by HSE06's shift. Tauc's line is fitted where α is 30,000 to 200,000 per cm, and no gap is given where it ends well below the cells' lowest transitions. The index is at 633 nm, from ε∞ in a finite field, with that spectrum's dispersion.", "check_against_measurements": {"summary": "Against measurements on dense films and bulk glasses of oxides and oxynitrides, this method's mean error, and its root-mean-square error in a change, were: density 1% low and 5% (45 cases); Young's modulus 18% low and 21% (29 cases); index 1% high and 3% (34 cases); dielectric constant κ 3% low and 37% (76 cases); Tauc gap 13% low and 23% (31 cases, and 1 with no value). Over amorphous materials of all sorts, they were 1% high and 2% for 50 bond lengths, and 1% high and 13% for 53 coordination numbers. No formation energy or thermal conductivity was compared.", "properties": {"density": {"bar": "met", "least_change_taken_as_resolved": "12%"}, "Young's modulus": {"bar": "missed, with an error in a change of 21% (23% among films), against a bar of 11% and 64% for predicting no change", "least_change_taken_as_resolved": "26%"}, "refractive index": {"bar": "missed, with an error in a change of 4.1% among films, against a bar of 3.5% and 19% for predicting no change", "least_change_taken_as_resolved": "7%"}, "dielectric constant κ": {"bar": "missed, with an error in a change of 37% (45% among films), against a bar of 15% and 90% for predicting no change", "least_change_taken_as_resolved": "57%"}, "Tauc gap": {"bar": "missed, with an error in a change of 23%, against a bar of 9% and 39% for predicting no change", "least_change_taken_as_resolved": "26%"}, "mean bond length": {"bar": "missed, with an error in a change of 2.7% among films, against a bar of 2% and 22% for predicting no change", "least_change_taken_as_resolved": "4%"}, "mean coordination number": {"bar": "missed, with an error in a change of 13% (15% among films), against a bar of 10% and 69% for predicting no change", "least_change_taken_as_resolved": "17%"}}}, "atoms_in_the_cell": {"Al": 21, "N": 29, "O": 32, "Si": 22}, "density_g_per_cm3": 3.062, "youngs_modulus_gpa": 194.188, "mean_coordination": 4.233, "mean_bond_length_angstrom": 1.788, "formation_energy_ev_per_atom": -2.114, "bulk_modulus_gpa": 134.147, "shear_modulus_gpa": 77.136, "failures": [], "structure_from_the_learned_potential": {"cubic_cell_side_angstrom": 10.451, "positions_angstrom": {"Al": [[9.689, 4.845, 4.426], [6.107, 9.921, 1.001], [2.317, 7.434, 3.016], [0.559, 7.031, 5.823], [5.033, 1.633, 8.397], [10.33, 6.156, 9.457], [0.396, 3.166, 2.011], [2.808, 9.87, 1.447], [4.404, 0.554, 5.837], [8.416, 1.094, 8.643], [5.727, 4.981, 0.729], [5.379, 7.57, 3.819], [1.44, 7.791, 0.485], [8.998, 8.987, 9.847], [7.114, 5.241, 3.111], [8.333, 1.837, 5.486], [10.437, 3.538, 9.618], [1.905, 4.812, 3.859], [7.07, 6.473, 9.363], [4.074, 3.969, 6.408], [2.258, 2.05, 10.176]], "N": [[7.896, 5.421, 4.871], [7.97, 9.638, 8.306], [4.683, 7.39, 5.565], [5.557, 5.067, 6.631], [4.101, 1.941, 9.952], [8.833, 7.219, 9.092], [1.449, 3.606, 0.475], [6.873, 3.916, 1.894], [8.171, 6.49, 2.21], [4.136, 7.086, 8.403], [1.56, 7.547, 7.394], [6.618, 4.739, 9.568], [5.49, 9.282, 9.776], [6.578, 7.616, 7.729], [1.242, 2.537, 6.335], [6.331, 8.832, 2.585], [0.796, 5.124, 5.449], [1.642, 0.732, 0.853], [6.509, 1.326, 1.087], [3.054, 9.677, 6.071], [1.807, 6.23, 9.84], [9.263, 7.591, 6.382], [8.123, 0.434, 4.115], [1.617, 2.953, 3.457], [9.239, 2.077, 2.065], [2.319, 5.785, 2.326], [9.225, 1.47, 7.063], [2.73, 4.826, 7.406], [10.171, 4.707, 2.693]], "O": [[4.346, 2.226, 6.868], [3.223, 8.363, 0.399], [9.931, 6.897, 4.192], [0.855, 10.312, 7.444], [5.6, 6.071, 3.008], [3.773, 8.396, 3.501], [8.79, 2.813, 9.461], [10.384, 6.987, 0.898], [4.104, 2.671, 2.198], [0.191, 4.649, 8.18], [9.587, 3.0, 4.751], [9.352, 0.407, 10.065], [6.247, 6.838, 0.489], [8.028, 4.293, 7.389], [7.276, 8.139, 4.679], [6.952, 2.944, 5.455], [1.628, 8.689, 2.076], [6.772, 2.088, 8.518], [0.272, 0.815, 4.164], [1.946, 7.522, 4.75], [7.782, 8.904, 0.651], [4.019, 4.879, 0.43], [3.539, 4.011, 4.609], [9.55, 4.922, 0.083], [5.425, 0.051, 7.488], [3.645, 1.321, 4.431], [5.675, 10.178, 4.891], [0.372, 9.047, 10.166], [4.395, 0.138, 1.546], [0.909, 2.084, 8.875], [9.858, 9.985, 2.009], [2.971, 9.554, 8.717]], "Si": [[1.215, 4.246, 6.873], [8.323, 8.014, 7.644], [0.656, 2.289, 4.734], [9.455, 0.665, 3.087], [4.782, 1.699, 1.05], [9.565, 5.779, 1.585], [6.921, 9.702, 4.042], [7.626, 2.47, 1.64], [3.369, 8.336, 5.166], [7.202, 7.681, 1.591], [2.57, 6.355, 8.232], [6.28, 9.348, 8.29], [4.025, 8.52, 9.429], [8.518, 7.114, 4.951], [5.207, 6.728, 7.017], [0.162, 10.45, 0.618], [7.041, 4.441, 6.085], [0.419, 1.421, 7.392], [7.487, 3.602, 8.778], [3.351, 2.632, 3.644], [2.073, 9.237, 7.392], [2.458, 5.089, 0.714]]}}, "structure_relaxed_by_dft": {"cubic_cell_side_angstrom": 10.447, "positions_angstrom": {"Al": [[9.67, 4.825, 4.441], [6.11, 9.92, 0.995], [2.353, 7.441, 3.007], [0.56, 7.029, 5.803], [5.025, 1.628, 8.388], [10.324, 6.15, 9.474], [0.39, 3.163, 2.006], [2.813, 9.868, 1.46], [4.396, 0.558, 5.83], [8.413, 1.091, 8.641], [5.727, 4.979, 0.719], [5.392, 7.584, 3.841], [1.441, 7.784, 0.496], [8.997, 8.986, 9.845], [7.102, 5.248, 3.11], [8.329, 1.832, 5.484], [10.427, 3.534, 9.623], [1.855, 4.823, 3.831], [7.065, 6.471, 9.355], [4.065, 3.968, 6.397], [2.258, 2.051, 10.173]], "N": [[7.891, 5.42, 4.872], [7.968, 9.632, 8.3], [4.681, 7.389, 5.573], [5.551, 5.061, 6.625], [4.099, 1.943, 9.943], [8.834, 7.212, 9.09], [1.454, 3.608, 0.477], [6.873, 3.925, 1.893], [8.173, 6.495, 2.223], [4.138, 7.076, 8.406], [1.567, 7.544, 7.372], [6.611, 4.739, 9.558], [5.489, 9.281, 9.769], [6.581, 7.604, 7.728], [1.24, 2.534, 6.336], [6.336, 8.839, 2.584], [0.778, 5.119, 5.456], [1.648, 0.73, 0.854], [6.507, 1.331, 1.085], [3.039, 9.685, 6.062], [1.799, 6.233, 9.831], [9.26, 7.589, 6.375], [8.122, 0.44, 4.105], [1.617, 2.945, 3.451], [9.241, 2.075, 2.055], [2.319, 5.794, 2.308], [9.217, 1.472, 7.058], [2.725, 4.822, 7.403], [10.196, 4.711, 2.716]], "O": [[4.34, 2.226, 6.858], [3.224, 8.357, 0.407], [9.934, 6.914, 4.187], [0.846, 10.304, 7.451], [5.599, 6.09, 3.016], [3.79, 8.414, 3.507], [8.784, 2.811, 9.464], [10.38, 6.986, 0.907], [4.097, 2.672, 2.192], [0.192, 4.649, 8.19], [9.586, 2.992, 4.749], [9.353, 0.401, 10.058], [6.25, 6.828, 0.493], [8.025, 4.289, 7.382], [7.269, 8.14, 4.677], [6.946, 2.937, 5.446], [1.63, 8.691, 2.082], [6.763, 2.08, 8.52], [0.277, 0.802, 4.162], [1.963, 7.498, 4.738], [7.776, 8.903, 0.648], [4.019, 4.887, 0.416], [3.522, 4.016, 4.609], [9.559, 4.912, 0.11], [5.418, 0.043, 7.473], [3.646, 1.325, 4.425], [5.674, 10.18, 4.89], [0.375, 9.031, 10.157], [4.399, 0.136, 1.544], [0.907, 2.087, 8.876], [9.855, 9.972, 2.005], [2.964, 9.536, 8.715]], "Si": [[1.209, 4.242, 6.874], [8.322, 8.006, 7.642], [0.663, 2.277, 4.733], [9.457, 0.66, 3.079], [4.781, 1.7, 1.042], [9.57, 5.781, 1.608], [6.917, 9.709, 4.032], [7.62, 2.472, 1.65], [3.367, 8.337, 5.171], [7.197, 7.675, 1.596], [2.565, 6.353, 8.222], [6.278, 9.343, 8.284], [4.025, 8.511, 9.428], [8.516, 7.116, 4.944], [5.202, 6.716, 7.019], [0.172, 10.441, 0.616], [7.032, 4.434, 6.081], [0.413, 1.418, 7.391], [7.481, 3.598, 8.776], [3.346, 2.639, 3.642], [2.067, 9.23, 7.385], [2.456, 5.092, 0.708]]}}, "run_times": ["melt and quench on the learned potential PET-MAD-S 1.6 (with VASP's single points, to correct its pressure), 6 runs (99 to 104 atoms): 5,234 to 5,601 s each on 4 vCPUs (Intel Xeon).", "r²SCAN+rVV10 relaxation in VASP, 6 runs (99 to 104 atoms): 271 to 481 s each on 16 vCPUs (AMD EPYC).", "r²SCAN response to a field in VASP, 4 runs (99 to 104 atoms): 758 to 965 s each on 16 vCPUs (AMD EPYC).", "r²SCAN+rVV10 force constants in VASP, 4 runs (99 to 104 atoms): 463 to 754 s each on 16 vCPUs (AMD EPYC, Intel Xeon).", "r²SCAN+rVV10 elastic constants in VASP, 6 runs (99 to 104 atoms): 700 to 1,622 s each on 16 vCPUs (AMD EPYC).", "HSE06 levels in VASP, 4 runs (99 to 104 atoms): 129 to 225 s each on 16 vCPUs (AMD EPYC).", "r²SCAN optical spectrum in VASP, 4 runs (99 to 104 atoms): 483 to 590 s each on 16 vCPUs (AMD EPYC)."]}